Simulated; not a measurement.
{"formula": "Ti2Sn", "space_group": "Pnma", "property": "altermagnetism and spin splitting", "method": {"name": "r²SCAN", "program": "dft", "known_error": "Its classing of a given order agreed with a second analysis for all 137 antiferromagnets in our tests, so it is as sure as the calculated order and structure."}, "notes": ["In the calculated order, spins are opposed in all of the Ti2–Ti2 pairs at 2.89 Å and in none of the Ti1–Ti2 pairs at 2.91 Å. An element's sites are numbered as they come in the structure. The real crystal's pattern can be another.", "The values leave out spin–orbit coupling.", "The remaining notes are on the crystal's structure and ground state.", "r²SCAN can give a metal moments that are too large, or that the real one lacks, and can choose the wrong order."], "caution": "The crystal's structure or ground state is in some doubt; see the notes after the results.", "structure": {"cell": {"a": 5.614, "b": 4.556, "c": 8.664}, "sites": [["Ti", "4c", 0.1256, 0.25, 0.1968], ["Ti", "4c", 0.1508, 0.25, 0.5325], ["Sn", "4c", 0.1696, 0.25, 0.8644]], "relaxed_in": "r²SCAN", "starting_structure": "a calculated one from the Alexandria database"}, "values": {"is_altermagnet": false, "largest_spin_moment_within_a_sphere_μB": 0.64, "best_other_order_less_best_altermagnet_meV_per_magnetic_atom": -11}, "ground_state": {"method": "r²SCAN", "program": "dft", "energy_above_hull_meV_per_atom": 0, "magnetic_order": "antiferromagnetic", "kind_of_order_is_decided_in_this_method": false}, "notes_on_the_results": {"notes": ["It isn't an altermagnet, since an inversion takes one spin's atoms to the other's, which makes the two spins' bands the same at every k-point. Of the orders that were searched, the best altermagnet lies 11 meV per Ti higher. That compares the best order of each sort on the structure and k-points of the search's rougher runs, and so leaves out what each gains by relaxing.", "The remaining notes are on the crystal's structure and ground state.", "The magnetic order is undecided, since the lowest states are too close to rank with confidence."]}}